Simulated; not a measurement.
{"formula": "AgIn5Se8", "space_group": "P-42m", "property": "point defect", "of": {"defect": "In on Ag's site"}, "method": {"name": "r²SCAN+rVV10 supercell at one k-point, searched from several starting structures in PBEsol, corrected for its size, and set against HSE06's band edges", "program": "VASP 6.6.1, with our DFT code for the band edges and the permittivity, and pydefect 0.10.1 for the correction"}, "notes": ["Charges from +2 to 0 were calculated, in a supercell of 56 atoms whose images lie 11.6 Å apart. There, at one mean-value k-point, away from Γ, VASP relaxed ten defect structures with PBEsol, and then, with r²SCAN+rVV10, the best at each charge that the defect held. A relaxation stops, often at its first step in the second functional, once it is predicted to gain under 4 meV more in the first or 8 meV in the second, and that gain is counted. One that runs out of steps may have up to 50 meV left. The size correction (after Kumagai and Oba) uses a static permittivity of 10.4 to 11.5 by axis.", "Only the nearest neighbours are listed, so longer bonds may be left out.", "The remaining notes are on the crystal's structure and ground state.", "A real form can lie above another if it is made at high pressure or temperature. DFT can also misrank two forms, as r²SCAN puts rutile above anatase, and hcp Co above bcc.", "r²SCAN+rVV10 puts Cu's and Ag's filled d levels too high, so such a compound's gap is typically 0.6 to 1.1 eV too narrow, and can close."], "caution": "Some of these results are doubtful; see the notes after them.", "values": {"host_band_gap_eV": 1.18, "stable_charges": [2, 1, 0], "further_charges_may_be_stable": true, "transition_levels": [{"charges": "+2/+1", "above_valence_band_eV": 1.12, "below_conduction_band_eV": 0.06, "kind": "shallow donor"}, {"charges": "+1/0", "above_valence_band_eV": 1.17, "below_conduction_band_eV": 0.02, "kind": "shallow donor"}], "formation_energy_with_fermi_level_at_valence_band_top_eV": {"+2": -1.64, "+1": -0.52, "0": 0.65}, "formation_energy_with_fermi_level_in_mid_gap_eV": -0.46, "growth_for_these_energies": {"favours_the_defect": "most", "chemical_potentials_from_elements_at_0_K_eV": {"In": -0.66, "Ag": 0.0}, "in_equilibrium_with": ["elemental Ag", "solid AgIn₃Se₅ (structure by analogy)", "solid In₂Se₃ (structure by analogy)"]}, "opposite_growth": {"chemical_potentials_from_elements_at_0_K_eV": {"In": -1.69, "Ag": -0.34}, "in_equilibrium_with": ["elemental Se", "solid AgIn₃Se₅ (structure by analogy)", "solid In₂Se₃ (structure by analogy)"], "adds_to_formation_energy_eV": 0.68}}, "structure": {"cell": {"a": 5.799, "c": 11.761}, "sites": [["Ag", "1a", 0, 0, 0], ["In", "1b", 0.5, 0.5, 0.5], ["In", "4m", 0, 0.5, 0.2453], ["Se", "4n", 0.225, 0.225, 0.3883], ["Se", "4n", 0.2754, 0.2754, 0.8836]], "relaxed_in": "r²SCAN+rVV10", "starting_structure": "a measured one from the Crystallography Open Database"}, "ground_state": {"method": "r²SCAN+rVV10", "program": "our DFT code", "energy_above_hull_meV_per_atom": 6, "magnetic_order": "none"}, "notes_on_the_results": {"notes": ["Aligned by the mean electrostatic potential, HSE06's valence-band top lies 0.36 eV below r²SCAN+rVV10's, and its conduction-band bottom 0.19 eV above r²SCAN+rVV10's, whose gap is 0.63 eV with the supercell's settings. Unless it is said below, a deep level stays put while those edges move, so its depth changes by that edge's shift.", "The level (+2/+1) is shallow: no deeper state of its electron was found by a search that began in PBEsol, and a hydrogen-like model with a calculated band mass of 0.14 free-electron masses binds it by roughly 0.063 eV. The level (+1/0) is shallow: no deeper state of its electron was found by a search that began in PBEsol, and a hydrogen-like model with a calculated band mass of 0.14 free-electron masses binds it by roughly 0.016 eV.", "At a charge of +2, it has 4 Se at 2.62 Å, where Ag had 4 Se at 2.64 Å.", "These energies put the crystal 2 meV per atom above its competing phases of other formulas, which is within the functional's error, so it is taken as level with them, which narrows the chemical potentials' range or fixes them.", "No run was made at a negative charge, since the search stops where PBEsol shows no level of the defect's own for more electrons, so such a state isn't ruled out.", "With the Fermi level less than 0.82 eV above the valence-band top its energy is below zero, so it would form until it had pushed the Fermi level back.", "The remaining notes are on the crystal's structure and ground state.", "The crystal lies 6 meV per atom above another structure of this formula, one built by analogy with a form of AgIn₅S₈, in space group F-43m."], "on_the_method": {"known_error": "This sort of defect wasn't checked systematically, but donors' levels deeper than 0.1 eV were 0.4 eV from measured ones on average, and anion vacancies' 0.6 eV; formation energies were 0.5 eV off for Schottky and Frenkel pairs, nearly all in halides, and a like calculation of neutral oxygen vacancies was 0.8 eV off."}}, "run_times": {"this_property": ["Our DFT code, r²SCAN single point, 2 runs (14 atoms): 17 s (32 k-points) and 29 s (100 k-points) on 4 vCPUs (AMD EPYC).", "Our DFT code, r²SCAN single point with band energies (14 atoms, 64 k-points, bands at 59 k-points): 21 s on 16 vCPUs (AMD EPYC).", "Our DFT code, r²SCAN single point with band energies (14 atoms, 64 k-points, bands at 14 k-points): 31 s on 4 vCPUs (AMD EPYC).", "Our DFT code, HSE06 single point with band energies (14 atoms, 75 k-points, bands at 2 k-points): 4.1 min on 16 vCPUs (AMD EPYC).", "Our DFT code, r²SCAN single point with band energies (14 atoms, 75 k-points, bands at 4 k-points): 15 s on 4 vCPUs (AMD EPYC).", "Our DFT code, r²SCAN DFPT Γ-point phonons, permittivity and Born charges with their ground state (14 atoms, 100 k-points, 405-point k-mesh for the density and further k-points of its own for the field's response): 4.1 min on 16 vCPUs (AMD EPYC).", "pydefect, finite-size charge corrections, 6 runs: 2 s each on 4 vCPUs (AMD EPYC), summing to 12 s.", "Its runs, timed or not, include those on the perfect crystal, and any on an element, but not those behind its hull of competing phases."]}}